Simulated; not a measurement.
{"material": "ZrO2 with Al on 12.5% of the cation sites and F on 6.25% of the anion sites, stress-free", "wanted": "its permittivity, stiffness and piezoelectric constants", "series": ["Fluorite oxides with 4 Al on cation sites and 4 F on anion sites, in a cell of 32 formula units, stress-free: the host changes", "ZrO2 with n Al on cation sites and n F on anion sites, in a cell of 32 formula units, stress-free: the number n changes", "ZrO2 with 4 X on cation sites and 4 F on anion sites, in a cell of 32 formula units, stress-free: the element X changes"], "method": "Plane-wave PAW DFT in our DFT code, at 0 K, in a neutral periodic cell of 32 formula units, Zr28Al4O60F4, with a smooth cutoff centred at 570 eV (510 in HSE06). Structures were searched with the learned potential PET-MAD, and relaxed on the forces of r²SCAN+rVV10. The cations are in one fixed quasi-random arrangement. Vacancies and guest anions are on the lowest sites that a search of each stress-free phase found. The search for the tetragonal phase leans against forms in which Hf and Zr lose their eighth bond, so such a form can lie lower. The cell's edges are relaxed and its angles held, but for the monoclinic one. Values in r²SCAN, PBEsol, LDA and HSE06 are each relaxed again in that functional, on its own lattice. Gaps are between the last filled and the first empty level on four k-points that include Γ, after a search for lower electronic states. Optical permittivities and Born charges are by perturbation theory, on k-points that our DFT code refines. The ions' harmonic response, the stiffness and the Berry phases are by finite differences on the k-point (¼, ¼, ¼), and in HSE06 on those four points.", "definitions": "Permittivities are relative and at fixed strain, stiffnesses are at fixed field, and piezoelectric constants are the proper ones. All are those of one domain, with no part from moving walls, hopping defects or a change of phase. Axes 1, 2 and 3 are x, y and z, which lie along or near each cell's a, b and c. In the polar phase a is the long axis, and c points along the polarisation as counted from the fluorite structure. The tetragonal phase has a cell like the fluorite's, and its fourfold axis is that of its largest shift, which is usually a. d33f is along c, with the plane across it clamped. A mean is a third of the trace. The effective polar frequency is that at which one vibration with all the Born charges' strength would give the ions' part of the permittivity. The shifts are means along axis 3, for a field or a strain along it, and linearity is tested only there. Coordinations are Hoppe's effective ones.", "known_errors": ["Mean errors of r²SCAN+rVV10 against measurements at room temperature, with marks that were set beforehand: monoclinic and polar fluorites' static permittivity, 17% on 4 values (mark 25%); bulk yttria-stabilised zirconia's static permittivity, 21% on 4 values (mark 20%) and 44% on 1 change with doping, which misses; doped tetragonal and cubic films' static permittivity, 41% on 6 values (mark 25%), which misses; yttria-stabilised zirconia's optical permittivity, 9% on 1 value (mark 10%).", "For HfO2 and its alloys alone, the sizes were off by these amounts: static permittivity −31 to +145% (8 values).", "For ZrO2 and its alloys alone, the sizes were off by these amounts: static permittivity −11 to +27% (6 values); optical permittivity +9% (1 value).", "Laboratories differ by up to about half on these permittivities. Stiffnesses, piezoelectric constants, strained films and uncompensated vacancies weren't checked against measurements.", "Against denser k-meshes, in one or two doped cells, the semilocal permittivities, stiffnesses and e33 moved by 0.2% at most, and the shears' e by under 2%, but the one k-point splits tetragonal HfO2's two equal principal values by up to 6%.", "In 16 polar cells VASP, along our DFT code's patterns of shifts, differed on average by 2.9% in the ions' part of ε33, 3.7% in e33 and 0.6% in C33.", "In 3 doped hafnias, the standard deviation between two or three quasi-random arrangements was 0 to 2% in the monoclinic phase's mean static permittivity, 1 to 5% in the polar one's, 18 to 39% in the tetragonal one's and 7 to 43% in e33.", "In 5 doped zirconias, the standard deviation between two or three quasi-random arrangements was 0 to 1% in the monoclinic phase's mean static permittivity, 1 to 10% in the polar one's, 2 to 7% in the tetragonal one's and 3 to 32% in e33."], "doubts": ["Some of these results are doubtful; see the notes after them."], "phases": {"polar orthorhombic (Pca2₁)": {"mean_static_permittivity": {"r²SCAN+rVV10": 31.4, "r²SCAN": 30.4, "PBEsol": 32.0, "LDA": 30.7, "HSE06": 28.9}, "static_permittivity_11_22_33": {"r²SCAN+rVV10": [18.8, 29.7, 45.6], "r²SCAN": [19.0, 30.5, 41.7], "PBEsol": [20.2, 31.7, 44.0], "LDA": [19.3, 29.8, 42.9], "HSE06": [18.8, 29.4, 38.5]}, "mean_optical_permittivity": {"r²SCAN+rVV10": 4.68, "r²SCAN": 4.65, "PBEsol": 5.1, "LDA": 5.1, "HSE06": 4.35}, "e33_C_per_m2": {"r²SCAN+rVV10": -2.47, "r²SCAN": -2.09, "PBEsol": -2.68, "LDA": -2.79}, "e31_C_per_m2": {"r²SCAN+rVV10": -2.05, "r²SCAN": -2.13, "PBEsol": -3.03, "LDA": -3.4}, "e32_C_per_m2": {"r²SCAN+rVV10": -1.75, "r²SCAN": -1.25, "PBEsol": -2.3, "LDA": -2.98}, "e15_C_per_m2": {"r²SCAN+rVV10": -0.36, "r²SCAN": -0.46, "PBEsol": -0.4, "LDA": -0.34}, "e24_C_per_m2": {"r²SCAN+rVV10": 0.71, "r²SCAN": 0.67, "PBEsol": 0.53, "LDA": 0.72}, "d33_pm_per_V": {"r²SCAN+rVV10": -5.3, "r²SCAN": -5.0, "PBEsol": -5.5, "LDA": -3.8}, "d31_pm_per_V": {"r²SCAN+rVV10": -5.7, "r²SCAN": -8.8, "PBEsol": -11.2, "LDA": -11.6}, "d32_pm_per_V": {"r²SCAN+rVV10": -1.0, "r²SCAN": 1.1, "PBEsol": -2.1, "LDA": -4.5}, "d15_pm_per_V": {"r²SCAN+rVV10": -12.7, "r²SCAN": -32.1, "PBEsol": -14.5, "LDA": -7.7}, "d24_pm_per_V": {"r²SCAN+rVV10": 11.5, "r²SCAN": 12.2, "PBEsol": 8.3, "LDA": 10.6}, "d33f_pm_per_V": {"r²SCAN+rVV10": -6.86, "r²SCAN": -5.86, "PBEsol": -8.3, "LDA": -7.76}, "C11_C22_C33_GPa": {"r²SCAN+rVV10": [253, 372, 359], "r²SCAN": [224, 367, 348], "PBEsol": [233, 348, 340], "LDA": [254, 356, 367]}, "C23_C13_C12_GPa": {"r²SCAN+rVV10": [138, 71, 115], "r²SCAN": [138, 57, 108], "PBEsol": [124, 63, 99], "LDA": [126, 79, 97]}, "C44_C55_C66_GPa": {"r²SCAN+rVV10": [69, 28, 72], "r²SCAN": [69, 16, 65], "PBEsol": [66, 27, 70], "LDA": [71, 44, 83]}, "Hill_bulk_and_shear_moduli_GPa": {"r²SCAN+rVV10": [176, 69], "r²SCAN": [161, 57], "PBEsol": [160, 66], "LDA": [170, 79]}, "gap_eV": {"r²SCAN+rVV10": 4.55, "r²SCAN": 4.58, "PBEsol": 4.04, "LDA": 4.02, "HSE06": 5.79}, "lattice_constants_A": {"r²SCAN+rVV10": [5.317, 5.006, 5.072], "r²SCAN": [5.347, 5.013, 5.087], "PBEsol": [5.298, 5.001, 5.06], "LDA": [5.229, 4.967, 5.019], "HSE06": [5.346, 4.995, 5.078]}, "no_value": {"HSE06": "It's unstable against some strain, so nothing that rests on its stiffness is given."}, "what_explains_them_in_r²SCAN+rVV10": {"volume_per_cation_site_A3": 33.76, "density_g_per_cm3": 5.685, "by_element": {"Al": {"coordination": 5.6, "bond_A": 1.909, "bader_charge_e": 2.61, "mean_born_charge_e": 3.4, "shift_against_O_pm_per_MV_per_cm": 6.1, "shift_against_O_pm_per_percent_of_strain": -0.97}, "Zr": {"coordination": 6.1, "bond_A": 2.12, "bader_charge_e": 2.69, "mean_born_charge_e": 5.27, "shift_against_O_pm_per_MV_per_cm": 9.79, "shift_against_O_pm_per_percent_of_strain": -1.71}, "O": {"coordination": 3.1, "bond_A": 2.087, "bader_charge_e": -1.37, "mean_born_charge_e": -2.58}, "F": {"coordination": 1.9, "bond_A": 2.048, "bader_charge_e": -0.86, "mean_born_charge_e": -1.5, "shift_against_O_pm_per_MV_per_cm": 0.05, "shift_against_O_pm_per_percent_of_strain": -0.46}}, "largest_shear_stress_that_the_held_shape_leaves_GPa": 1.2, "anions'_mean_polar_shift_A": 0.152, "vacancies'_and_guest_anions'_sites": [{"what": "F", "bonded_sites": ["Al", "Zr", "Zr", "Zr"], "nearest_dopant_A": 2.1}, {"what": "F", "bonded_sites": ["Al", "Zr", "Zr"], "nearest_dopant_A": 2.0}, {"what": "F", "bonded_sites": ["Al", "Zr", "Zr"], "nearest_dopant_A": 2.2}, {"what": "F", "bonded_sites": ["Al", "Zr", "Zr"], "nearest_dopant_A": 2.0}], "effective_polar_frequency_per_cm": 257, "ions'_part_of_the_permittivity_33": {"linear": 40.9, "between fields of ±1 MV/cm": 185.3}, "with_the_ions_clamped": {"e33_C_per_m2": 0.38, "C33_GPa": 432}, "ions'_part_of_e33_C_per_m2": {"linear": -2.86, "between strains of ±0.5%": -2.87}}}, "tetragonal (P4₂/nmc)": {"mean_static_permittivity": {"r²SCAN+rVV10": 35.7, "r²SCAN": 37.7, "PBEsol": 39.2, "LDA": 35.3, "HSE06": 38.6}, "static_permittivity's_principal_values": {"r²SCAN+rVV10": [18.4, 40.8, 47.8], "r²SCAN": [18.5, 42.1, 52.3], "PBEsol": [19.7, 43.9, 54.0], "LDA": [19.4, 39.5, 47.0], "HSE06": [18.5, 40.3, 57.1]}, "mean_optical_permittivity": {"r²SCAN+rVV10": 4.73, "r²SCAN": 4.71, "PBEsol": 5.15, "LDA": 5.15, "HSE06": 4.41}, "Hill_bulk_and_shear_moduli_GPa": {"r²SCAN+rVV10": [192, 62]}, "gap_eV": {"r²SCAN+rVV10": 4.53, "r²SCAN": 4.56, "PBEsol": 4.02, "LDA": 3.98, "HSE06": 5.76}, "lattice_constants_A": {"r²SCAN+rVV10": [5.217, 5.035, 5.07], "r²SCAN": [5.241, 5.046, 5.079], "PBEsol": [5.201, 5.028, 5.06], "LDA": [5.135, 4.991, 5.025], "HSE06": [5.227, 5.032, 5.064]}, "share_of_Hf_and_Zr_with_eight_bonds_of_those_that_vacancies_allow": {"r²SCAN+rVV10": 0.75, "r²SCAN": 0.71, "PBEsol": 0.75, "LDA": 0.75, "HSE06": 0.71}, "what_explains_them_in_r²SCAN+rVV10": {"volume_per_cation_site_A3": 33.29, "density_g_per_cm3": 5.765, "by_element": {"Al": {"coordination": 4.8, "bond_A": 1.857, "bader_charge_e": 2.6, "mean_born_charge_e": 3.32, "shift_against_O_pm_per_MV_per_cm": 1.0}, "Zr": {"coordination": 6.4, "bond_A": 2.135, "bader_charge_e": 2.69, "mean_born_charge_e": 5.29, "shift_against_O_pm_per_MV_per_cm": 1.68}, "O": {"coordination": 3.0, "bond_A": 2.088, "bader_charge_e": -1.37, "mean_born_charge_e": -2.59}, "F": {"coordination": 2.0, "bond_A": 2.04, "bader_charge_e": -0.86, "mean_born_charge_e": -1.49, "shift_against_O_pm_per_MV_per_cm": -0.37}}, "largest_shear_stress_that_the_held_shape_leaves_GPa": 1.3, "anions'_mean_tetragonal_shift_along_a_b_c_A": [0.32, 0.02, 0.06], "vacancies'_and_guest_anions'_sites": [{"what": "F", "bonded_sites": ["Al", "Al", "Zr", "Zr"], "nearest_dopant_A": 2.1}, {"what": "F", "bonded_sites": ["Al", "Al", "Zr", "Zr"], "nearest_dopant_A": 2.1}, {"what": "F", "bonded_sites": ["Al", "Al", "Zr", "Zr"], "nearest_dopant_A": 2.1}, {"what": "F", "bonded_sites": ["Zr", "Zr", "Zr", "Zr"], "nearest_dopant_A": 4.1}], "effective_polar_frequency_per_cm": 238, "ions'_part_of_the_permittivity_33": {"linear": 38.0, "between fields of ±1 MV/cm": 38.1}}}, "monoclinic (P2₁/c)": {"mean_static_permittivity": {"r²SCAN+rVV10": 18.7, "r²SCAN": 19.1, "PBEsol": 19.5, "LDA": 18.4, "HSE06": 18.6}, "static_permittivity's_principal_values": {"r²SCAN+rVV10": [15.6, 19.3, 21.1], "r²SCAN": [16.0, 19.7, 21.5], "PBEsol": [16.5, 20.1, 21.8], "LDA": [15.6, 19.0, 20.5], "HSE06": [15.8, 19.2, 20.8]}, "mean_optical_permittivity": {"r²SCAN+rVV10": 4.56, "r²SCAN": 4.54, "PBEsol": 4.95, "LDA": 4.94, "HSE06": 4.25}, "Hill_bulk_and_shear_moduli_GPa": {"r²SCAN+rVV10": [202, 84]}, "gap_eV": {"r²SCAN+rVV10": 4.33, "r²SCAN": 4.35, "PBEsol": 3.75, "LDA": 3.72, "HSE06": 5.51}, "lattice_constants_A": {"r²SCAN+rVV10": [5.349, 5.097, 5.12], "r²SCAN": [5.365, 5.109, 5.129], "PBEsol": [5.329, 5.088, 5.126], "LDA": [5.278, 5.049, 5.093], "HSE06": [5.35, 5.1, 5.114]}, "what_explains_them_in_r²SCAN+rVV10": {"angles_deg": [90.0, 90.0, 97.6], "volume_per_cation_site_A3": 34.58, "density_g_per_cm3": 5.549, "by_element": {"Al": {"coordination": 5.1, "bond_A": 1.879, "bader_charge_e": 2.6, "mean_born_charge_e": 3.36, "shift_against_O_pm_per_MV_per_cm": 0.54}, "Zr": {"coordination": 6.4, "bond_A": 2.128, "bader_charge_e": 2.69, "mean_born_charge_e": 5.19, "shift_against_O_pm_per_MV_per_cm": 0.58}, "O": {"coordination": 3.2, "bond_A": 2.09, "bader_charge_e": -1.37, "mean_born_charge_e": -2.55}, "F": {"coordination": 1.9, "bond_A": 2.07, "bader_charge_e": -0.85, "mean_born_charge_e": -1.47, "shift_against_O_pm_per_MV_per_cm": -0.13}}, "largest_shear_stress_that_the_held_shape_leaves_GPa": 0.4, "vacancies'_and_guest_anions'_sites": [{"what": "F", "bonded_sites": ["Al", "Zr", "Zr"], "nearest_dopant_A": 2.0}, {"what": "F", "bonded_sites": ["Al", "Zr", "Zr"], "nearest_dopant_A": 2.2}, {"what": "F", "bonded_sites": ["Al", "Al", "Zr", "Zr"], "nearest_dopant_A": 2.2}, {"what": "F", "bonded_sites": ["Al", "Zr", "Zr"], "nearest_dopant_A": 2.0}], "effective_polar_frequency_per_cm": 346, "ions'_part_of_the_permittivity_33": {"linear": 14.6, "between fields of ±1 MV/cm": 14.7}}}}, "changes": {"from": "ZrO2, stress-free", "the polar phase's mean static permittivity": {"r²SCAN+rVV10": 6.4, "r²SCAN": 4.6, "PBEsol": 5.6, "LDA": 6.2, "HSE06": 4.1, "methods_agree_on_the_sign": "yes"}, "the polar phase's e33, in C/m²": {"r²SCAN+rVV10": -0.81, "r²SCAN": -0.61, "PBEsol": -1.12, "LDA": -1.01, "methods_agree_on_the_sign": "yes"}, "the polar phase's d33 with its plane clamped, in pm/V": {"r²SCAN+rVV10": -2.43, "r²SCAN": -1.96, "PBEsol": -4.01, "LDA": -3.0, "methods_agree_on_the_sign": "yes"}, "the tetragonal phase's mean static permittivity": {"r²SCAN+rVV10": -13.0, "r²SCAN": -19.1, "PBEsol": -12.3, "LDA": -4.9, "HSE06": -13.7, "methods_agree_on_the_sign": "yes"}, "the monoclinic phase's mean static permittivity": {"r²SCAN+rVV10": -1.1, "r²SCAN": -1.0, "PBEsol": -1.1, "LDA": -1.1, "HSE06": -0.6, "methods_agree_on_the_sign": "yes"}}, "r²SCAN+rVV10_structure_of_the_polar_phase": {"cell_A": [[10.635, 0.0, 0.0], [0.0, 10.013, 0.0], [0.0, 0.0, 10.144]], "fractional_positions": {"Al": "0.9689 0.0084 0.9835; 0.7978 0.4873 0.7321; 0.4717 0.4947 0.4872; 0.5447 0.2716 0.2629", "Zr": "0.9781 0.9898 0.5070; 0.0127 0.7661 0.7650; 0.0241 0.7582 0.2586; 0.9870 0.5001 0.9952; 0.9945 0.5015 0.4991; 0.0098 0.2574 0.7506; 0.0090 0.2485 0.2415; 0.7550 0.9890 0.7510; 0.7605 0.0035 0.2553; 0.7240 0.7432 0.9887; 0.7338 0.7467 0.4999; 0.7678 0.4968 0.2520; 0.7460 0.2605 0.9976; 0.7344 0.2705 0.5115; 0.4941 0.9885 0.9771; 0.4930 0.9976 0.5070; 0.4909 0.7277 0.7224; 0.5143 0.7541 0.2529; 0.4802 0.4762 0.0242; 0.5165 0.2712 0.7537; 0.2617 0.9990 0.7527; 0.2704 0.9958 0.2394; 0.2425 0.7522 0.0043; 0.2353 0.7663 0.5061; 0.2671 0.4921 0.7599; 0.2619 0.4861 0.2618; 0.2258 0.2445 0.0016; 0.2265 0.2547 0.4961", "O": "0.8512 0.8664 0.8880; 0.8823 0.8562 0.6325; 0.8585 0.8577 0.3715; 0.9173 0.6002 0.8259; 0.8194 0.5909 0.5807; 0.9285 0.5999 0.3321; 0.8265 0.6056 0.0840; 0.8518 0.3671 0.8674; 0.9027 0.3687 0.6233; 0.8542 0.3609 0.3736; 0.8956 0.3647 0.1188; 0.9176 0.1027 0.8379; 0.8180 0.0993 0.5897; 0.9255 0.0966 0.3378; 0.8262 0.0999 0.0879; 0.5960 0.8495 0.8637; 0.6323 0.8812 0.6203; 0.6074 0.8988 0.3689; 0.6626 0.8836 0.1153; 0.5666 0.6326 0.5665; 0.6795 0.6568 0.3265; 0.5770 0.6384 0.0865; 0.5962 0.3644 0.9100; 0.6731 0.3759 0.6701; 0.5905 0.3891 0.4011; 0.6495 0.3690 0.1486; 0.6599 0.1160 0.8712; 0.5775 0.1531 0.5940; 0.6723 0.1605 0.3359; 0.3504 0.8651 0.8745; 0.3870 0.8714 0.6239; 0.3636 0.8792 0.3743; 0.4094 0.8611 0.1185; 0.4243 0.5977 0.8560; 0.3265 0.6288 0.6170; 0.4234 0.6079 0.3477; 0.3225 0.5924 0.0969; 0.3538 0.3569 0.8923; 0.4166 0.3967 0.6420; 0.3418 0.3898 0.4144; 0.4085 0.3534 0.1697; 0.4257 0.0986 0.8233; 0.3254 0.1045 0.5759; 0.3305 0.0922 0.0705; 0.0947 0.9014 0.8980; 0.1346 0.8951 0.6365; 0.1095 0.8949 0.3859; 0.1654 0.8663 0.1476; 0.1686 0.6524 0.8418; 0.0714 0.6620 0.5876; 0.1731 0.6487 0.3481; 0.0728 0.6505 0.0886; 0.1048 0.3904 0.8748; 0.1488 0.3948 0.6249; 0.0997 0.3837 0.3705; 0.1444 0.3811 0.1255; 0.1749 0.1601 0.8227; 0.0664 0.1535 0.5789; 0.1836 0.1567 0.3188; 0.0678 0.1322 0.0729", "F": "0.9266 0.8859 0.1228; 0.6816 0.6103 0.8149; 0.5675 0.1385 0.1120; 0.4379 0.1356 0.3340"}}, "notes_on_the_results": {"doubts": ["In every method the polar cell lies 26 to 39% of the way from the pure phase to the tetragonal phase, so its piezoelectric constants can be far from an undistorted one's.", "Of two searches for the stress-free polar phase, before any neutral vacancy was added, the less distorted cell was kept, which lay 35% of the way to another phase or variant. The other, at 36%, was 13 meV per formula unit lower in r²SCAN+rVV10.", "In HSE06 the polar cell would deform if it were wholly free, so its permittivity is only that of a held cell.", "The polar phase's softest strain has a modulus of 27 GPa in r²SCAN+rVV10, 14 GPa in r²SCAN, 27 GPa in PBEsol and 42 GPa in LDA, so the constants d that involve it are uncertain.", "The polar phase's ions don't respond linearly to fields of ±1 MV/cm in r²SCAN+rVV10, so its linear values may hold only for much smaller ones.", "In every method the tetragonal cell has distorted with the cell's own period, and only 71 to 75% of the Hf and Zr that could have eight bonds keep them. That can halve its permittivity."]}, "run_times": ["one phase's search with PET-MAD, and its r²SCAN+rVV10 relaxations in our DFT code, 6 runs (96 atoms): 1,109 to 8,802 s each on 8 vCPUs (AMD EPYC).", "r²SCAN+rVV10 relaxations and responses to fields and strains, for 3 phases, in our DFT code (96 atoms): 2,228 s on 16 vCPUs (AMD EPYC).", "the phases relaxed again in r²SCAN, in our DFT code, with steps from PET-MAD (96 atoms): 156 s on 8 vCPUs (AMD EPYC).", "r²SCAN relaxations and responses to fields and strains, for 3 phases, in our DFT code (96 atoms): 1,401 s on 16 vCPUs (AMD EPYC).", "the phases relaxed again in PBEsol, in our DFT code, with steps from PET-MAD (96 atoms): 168 s on 8 vCPUs (AMD EPYC).", "PBEsol relaxations and responses to fields and strains, for 3 phases, in our DFT code (96 atoms): 978 s on 16 vCPUs (AMD EPYC).", "the phases relaxed again in LDA, in our DFT code, with steps from PET-MAD (96 atoms): 201 s on 8 vCPUs (AMD EPYC).", "LDA relaxations and responses to fields and strains, for 3 phases, in our DFT code (96 atoms): 1,097 s on 16 vCPUs (AMD EPYC).", "HSE06 relaxations and responses to fields and strains, for 3 phases, in our DFT code (96 atoms): 317 s on one H200."]}